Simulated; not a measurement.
{"formula": "Li5NiF8", "space_group": "Cmmm", "property": "electric field gradients and quadrupole couplings", "method": {"name": "r²SCAN+U (U = 2.4 eV on Ni)", "program": "our DFT code", "known_error": "In our tests on 74 crystals, none a known magnet or with a U, 83 quadrupole couplings lay typically 10% from the measured ones, but small ones can be far off, and in four salts with nearly degenerate d orbitals Fe's Mössbauer splittings were mostly 1.6 to 3 times too large."}, "notes": ["The gradients are for atoms at rest. Vzz is the tensor's principal value of largest size. A coupling is the size of eQVzz/h, for the isotope's tabulated quadrupole moment Q (Stone, IAEA, INDC(NDS)-0833, 2021). A site's number counts its element's sites in the structure's order.", "The gradient at Ni is less sure than the known error says. In our repeats of gradients over 0.3 × 10²¹ V/m² that passed our other checks, our DFT code's and VASP's sizes differed by over a quarter at 17 of 48 sites of Ni and 12 of 44 of Ir, against 4% of all others.", "The gradients are those of the magnetic state, whose order, uneven filling of the orbitals or slight distortion can give a site a gradient or an asymmetry that the structure's symmetry forbids. Where it makes a site's atoms differ, the largest is given. An NQR line leaves out the hyperfine field of that order, which would split it.", "The remaining notes are on the crystal's structure and ground state.", "In our tests on five chlorides and bromides, the gap in r²SCAN with a U was up to 1.5 eV too narrow. We have tested no fluoride, whose gap may be several eV too narrow.", "r²SCAN+U can choose the wrong magnetic order, or give one to a crystal that really has none."], "caution": "The crystal's structure or ground state is in some doubt; see the notes after the results.", "structure": {"cell": {"a": 5.575, "b": 8.479, "c": 5.667}, "sites": [["Li", "2a", 0, 0, 0], ["Li", "8m", 0.25, 0.25, 0.2384], ["Ni", "2d", 0, 0, 0.5], ["F", "4i", 0, 0.2302, 0], ["F", "4j", 0, 0.2337, 0.5], ["F", "8o", 0.2252, 0, 0.2694]], "relaxed_in": "r²SCAN+U (U = 2.4 eV on Ni)", "starting_structure": "a calculated one, made by putting other elements into a structure from the Materials Project or the Crystallography Open Database and relaxing it with the learned potential PET-OMat"}, "values": {"sites": {"Li1": {"Vzz_1e21_V_per_m2": -0.1, "asymmetry": 0.06, "Vzz_axis": "along b (towards a neighbouring F)", "isotope": "7Li", "quadrupole_coupling_size_MHz": 0.096, "highest_NQR_line_MHz": 0.048}, "Li2": {"Vzz_1e21_V_per_m2": 0.099, "asymmetry": 0.07, "Vzz_axis": "along b (towards a neighbouring F)", "isotope": "7Li", "quadrupole_coupling_size_MHz": 0.096, "highest_NQR_line_MHz": 0.048}, "Ni": {"Vzz_1e21_V_per_m2": -12.6, "asymmetry": 0.02, "isotope": "61Ni", "quadrupole_coupling_size_MHz": 49.3, "highest_NQR_line_MHz": 24.7}, "F1": {"Vzz_1e21_V_per_m2": -1.34, "asymmetry": 0.06}, "F2": {"Vzz_1e21_V_per_m2": 4.75, "asymmetry": 0.14}, "F3": {"Vzz_1e21_V_per_m2": 14.9, "asymmetry": 0.21}}}, "ground_state": {"method": "r²SCAN+U", "program": "our DFT code", "energy_above_hull_meV_per_atom": 26, "magnetic_order": "ferromagnetic", "kind_of_order_is_decided_in_this_method": false}, "notes_on_the_results": {"notes": ["The remaining notes are on the crystal's structure and ground state.", "The magnetic order is undecided, since the lowest states are too close to rank with confidence.", "The gap depends on the order: in r²SCAN+U and on the same k-points, another state, with opposed spins and no net moment, has a gap that is 0.18 eV wider.", "The electrons with a U may settle in several states, and this is the lowest that a search found in this cell."]}, "run_times": {"this_property": ["Our DFT code, r²SCAN+U single point with electric field gradients (14 atoms, 300 k-points, spin-polarised): 20 s on 16 vCPUs (Intel Xeon)."]}}